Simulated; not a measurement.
{"property": "segregation of a dopant, solute or vacancy to a planar fault", "host": "Os", "host_structure": "hcp", "fault": "I2 stacking fault on (0 0 0 1)", "guest": "Al on a site of Os", "series": ["Guests on sites of Os at the I2 stacking fault on (0 0 0 1) in hcp Os"], "definition": "A segregation energy is that of the cell with the guest at a site, less that with it at the reference, 11.9 Å from the fault's middle. A negative one means that the fault binds the guest.", "method": "r²SCAN, with plane waves and PAW, in a fixed periodic cell of 144 sites, in which the faults lie 26 Å apart and the guest 9.5 Å from its images. The learned potential PET-MAD, which knows no charge, relaxed 15 starts, with the guest or its neighbours pushed off each site. r²SCAN relaxed every atom, from each ideal site, keeping each start's symmetry. The plane waves faded out smoothly about a cutoff of 540 eV, with Gaussian smearing of 0.2 eV, and energies are taken to zero width. It was relaxed on 4×4×1 k-points, and its energy is on 7×7×2. The DFT code's search for lower electronic states ran on each final structure, on the coarser mesh, and included magnetic ones. PBEsol and RPBE repeated the main sites as single points on r²SCAN's structures, at 330 and 330 eV. The structures were scaled by 0.997 for PBEsol and 1.010 for RPBE, which brings the pure host to that functional's own volume. There is no spin–orbit coupling, and no vibration or temperature. Neighbours are listed out to 3.26 Å, or to 1.22 times the nearest one's distance if that is more.", "known_errors": "No segregation energy has been checked directly. The changes that they imply in an intrinsic fault's energy missed their check against four measured alloys of Cu and Ag, with 5 to 10% of solute: all fell, as measured, but the median error was 75% (8 mJ/m²), and the three of Cu fell too far. Wider or longer cells, or denser k-meshes, moved the energies of ten substitutional solutes in nonmagnetic elemental metals by 0.005 eV (5%) on average, and at most by 0.02. Larger cells weren't tried in compounds. A search with three times the starts and no symmetry changed one of 13 cases drawn at random, none of them an interstitial, by over 0.01 eV. That was Ni in TiN, by 0.06, which can leave its site in several directions. A metal's expansion is an estimate, corrected by the finer mesh's stress and a guessed stiffness, and can differ by 0.05 Å from its relaxed structure's.", "doubts": ["Some of these results are doubtful; see the notes after them."], "segregation_energy_on_the_site_nearest_the_fault's_middle_eV": {"r2SCAN": -0.514, "PBEsol": -0.49, "RPBE": -0.482}, "agreement": "The methods agree on the sign. They span 0.032, or 6% of their mean size.", "sites": [{"height_ang": -1.13, "segregation_energy_eV": {"r2SCAN": -0.514, "PBEsol": -0.49, "RPBE": -0.482}, "r2SCAN": {"without_the_guest": {"stacking": "cubic", "neighbours_ang": "3 Os at 2.678, 6 Os at 2.738, 3 Os at 2.753", "bader_charge_e": -0.02}, "neighbours_ang": "3 Os at 2.737, 3 Os at 2.746, 4 Os at 2.796, 2 Os at 2.800", "move_off_the_site_ang": 0.06, "bader_charge_e": 2.17, "segregation_on_the_coarser_mesh_eV": -0.52}}, {"height_ang": -3.29, "segregation_energy_eV": {"r2SCAN": -0.142, "PBEsol": -0.129, "RPBE": -0.132}, "r2SCAN": {"without_the_guest": {"stacking": "hexagonal", "neighbours_ang": "3 Os at 2.661, 3 Os at 2.678, 6 Os at 2.738", "bader_charge_e": 0.02}, "neighbours_ang": "3 Os at 2.717, 3 Os at 2.727, 6 Os at 2.744", "move_off_the_site_ang": 0.05, "bader_charge_e": 2.24, "segregation_on_the_coarser_mesh_eV": -0.151}}, {"height_ang": -5.43, "segregation_energy_eV": {"r2SCAN": 0.078}, "r2SCAN": {"without_the_guest": {"stacking": "hexagonal", "neighbours_ang": "3 Os at 2.661, 3 Os at 2.684, 6 Os at 2.738", "bader_charge_e": 0.0}, "neighbours_ang": "6 Os at 2.695, 6 Os at 2.750", "move_off_the_site_ang": 0.02, "bader_charge_e": 2.26, "segregation_on_the_coarser_mesh_eV": 0.064}}, {"height_ang": -9.76, "segregation_energy_eV": {"r2SCAN": -0.057}, "r2SCAN": {"without_the_guest": {"stacking": "hexagonal", "neighbours_ang": "6 Os at 2.675, 6 Os at 2.738", "bader_charge_e": 0.0}, "neighbours_ang": "6 Os at 2.702, 6 Os at 2.751", "move_off_the_site_ang": 0.01, "bader_charge_e": 2.25, "segregation_on_the_coarser_mesh_eV": -0.046}}, {"height_ang": -11.91, "role": "the reference", "stands_at_eV": 0.0, "r2SCAN": {"without_the_guest": {"stacking": "hexagonal", "neighbours_ang": "3 Os at 2.673, 3 Os at 2.678, 6 Os at 2.738", "bader_charge_e": 0.0}, "neighbours_ang": "3 Os at 2.696, 3 Os at 2.705, 6 Os at 2.752", "move_off_the_site_ang": 0.0, "bader_charge_e": 2.25}}], "change_in_the_fault's_energy_for_each_percent_of_those_sites_mJ_per_m2": {"about": "It's an estimate for dilute guests spread at random, with no segregation. One part sums the energies on the 6 atomic planes of Os nearest the fault, and is uncertain by about 8.4, from the reference alone. The other is from the fault's own stress, as each per cent changes the lattice by +0.006%, taken as alike along all axes.", "r2SCAN": -28.2, "its_parts": {"from_the_sites": -28.5, "from_the_lattice": 0.3}}, "relaxation_volume_at_the_reference_from_the_cell's_pressure_r2SCAN_ang3": 0.3, "clean_fault_r2SCAN": {"energy_mJ_per_m2": 810, "expansion_along_the_normal_ang": 0.08, "volume_for_each_site_ang3": 14.06}, "perfect_crystal_r2SCAN": {"space_group": "P6_3/mmc (194)", "unstrained_cell_to_which_the_indices_refer": {"a_ang": 2.738, "b_ang": 2.738, "c_ang": 4.318, "alpha": 90.0, "beta": 90.0, "gamma": 120.0}, "bulk_modulus_at_fixed_shape_and_sites_GPa": 427}, "structures_r2SCAN": {"about": "The atoms are those nearest the guest, in Å from it, with z along the fault's normal.", "cell_ang": [[8.214, -4.743, 0.0], [0.0, 9.485, 0.0], [-1.369, -0.79, 25.987]], "at_a_height_of_-1.13_ang": ["Al 0.000 0.000 0.000", "Os -1.362 -0.786 -2.238", "Os 0.003 1.578 -2.237", "Os 1.368 -0.787 -2.237", "Os 0.004 -1.624 2.213", "Os -1.404 0.815 2.213", "Os 1.412 0.815 2.211", "Os 1.382 2.429 -0.056", "Os 2.795 -0.018 -0.056", "Os 1.413 -2.413 -0.057", "Os -1.384 2.430 -0.057", "Os -1.415 -2.415 -0.057", "Os -2.799 -0.018 -0.057", "Os -2.717 -1.569 2.176", "Os 2.725 -1.570 2.174", "Os 0.003 3.145 2.174", "Os 0.002 -3.144 -2.216", "Os -2.722 1.574 -2.216", "Os 2.727 1.575 -2.217", "Os 0.002 0.001 -4.363", "Os -1.367 -0.789 4.350", "Os 0.000 1.579 4.349", "Os 1.367 -0.789 4.349", "Os -1.337 -3.931 2.192", "Os -4.073 0.808 2.192", "Os 1.349 -3.934 2.190", "Os -2.732 3.135 2.190", "Os -0.002 4.737 -0.069", "Os 4.102 -2.371 -0.069", "Os -1.366 3.954 -2.233"], "at_the_reference": ["Al 0.000 0.000 0.000", "Os 1.371 0.791 2.181", "Os -0.001 -1.584 2.182", "Os -1.372 0.791 2.182", "Os 0.000 -1.580 -2.195", "Os -1.368 0.790 -2.195", "Os 1.371 0.791 -2.194", "Os -1.384 -2.377 -0.005", "Os -2.750 -0.010 -0.005", "Os 1.367 2.388 -0.005", "Os 2.752 -0.010 -0.005", "Os 1.386 -2.378 -0.005", "Os -1.366 2.389 -0.005", "Os -2.733 -1.578 2.146", "Os 2.733 -1.578 2.146", "Os 0.000 3.155 2.146", "Os -2.731 -1.577 -2.161", "Os 2.733 -1.577 -2.161", "Os 0.000 3.155 -2.161", "Os 0.000 0.000 4.294", "Os 0.002 0.001 -4.308", "Os 1.366 -3.952 2.155", "Os -2.740 3.159 2.155", "Os -1.367 -3.953 2.155", "Os -4.106 0.793 2.155", "Os 1.369 -3.953 -2.169", "Os -2.739 3.162 -2.169", "Os 2.740 3.162 -2.169", "Os 4.108 0.792 -2.169", "Os 0.000 -4.740 -0.005"]}, "notes_on_the_results": {"doubts": ["The two farthest sites differ by 0.057 eV, or 11% of the largest energy near the fault, so the reference is that uncertain."]}, "run_times": ["r²SCAN relaxation of the perfect crystal, in the DFT code (2 atoms): 24 s on 8 vCPUs (AMD EPYC).", "r²SCAN relaxation of a fault, with single points of it and of the perfect crystal, in the DFT code (12 atoms): 602 s on 16 vCPUs (AMD EPYC 9755).", "a search of a guest's sites and forms on the learned potential PET-MAD (144 atoms): 68 s on 16 vCPUs (AMD EPYC).", "r²SCAN runs of the wide cell without a guest, in the DFT code, 2 runs (144 atoms): 559 to 1,464 s each on 16 vCPUs (AMD EPYC 9755, Intel Xeon).", "r²SCAN relaxation and single point of a guest at one site, in the DFT code, 5 runs (144 atoms): 4,506 to 9,170 s each on 16 vCPUs (Intel Xeon, Intel Xeon 6975P-C, Intel Xeon Platinum 8488C).", "PBEsol search for the perfect crystal's volume, in the DFT code (2 atoms): 12 s on 8 vCPUs (AMD EPYC).", "PBEsol single points on r²SCAN's structures, in the DFT code, 3 runs (144 atoms): 1,050 to 2,464 s each on 16 vCPUs (Intel Xeon, Intel Xeon 6975P-C).", "RPBE search for the perfect crystal's volume, in the DFT code (2 atoms): 15 s on 8 vCPUs (AMD EPYC).", "RPBE single points on r²SCAN's structures, in the DFT code, 3 runs (144 atoms): 971 to 3,440 s each on 16 vCPUs (Intel Xeon)."]}